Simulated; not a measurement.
{"formula": "MgTiO3", "space_group": "R-3", "property": "point defect", "of": {"defect": "N on O's site"}, "method": {"name": "HSE06 supercell at one k-point, with the atoms held where r²SCAN left them after a search in PBEsol, and corrected for its size", "program": "VASP 6.6.1, with our DFT code for the band gap and the permittivities, and pydefect 0.10.1 for the correction", "known_error": "Only two deep acceptors' levels were checked, which were 0.06 and 0.13 eV deeper than measured."}, "notes": ["Charges from +3 to −1 were calculated, in a supercell of 80 atoms whose images lie 10.1 Å apart. There, at one mean-value k-point, away from Γ, VASP relaxed 14 defect structures with PBEsol, and then, with r²SCAN, the best at each charge that the defect held. A relaxation stops, often at its first step in the second functional, once it is predicted to gain under 4 meV more in the first or 8 meV in the second, and that gain is counted. One that runs out of steps may have up to 50 meV left. The size correction (after Kumagai and Oba) uses a static permittivity of 12 to 21 by axis.", "Only the nearest neighbours are listed, so longer bonds may be left out.", "In such a compound of Ti, HSE06's gap may be too wide as well as too narrow, and the levels' depths err with it.", "The remaining notes are on the crystal's structure and ground state.", "In a wide-gap oxide of Ti, V, Nb, Ta, Mo or W, the gap in r²SCAN is typically 0 to 15% below the measured edge of absorption, by our tests."], "caution": "Some of these results are doubtful; see the notes after them.", "values": {"host_band_gap_eV": 5.31, "stable_charges": null, "transition_levels": [{"charges": "+3/0", "above_valence_band_eV": null, "below_conduction_band_eV": null}, {"charges": "0/-1", "above_valence_band_eV": 2.25, "below_conduction_band_eV": 3.06}]}, "structure": {"cell": {"a": 5.054, "c": 13.879}, "sites": [["Mg", "6c", 0, 0, 0.1454], ["Ti", "6c", 0, 0, 0.356], ["O", "18f", 0.0177, 0.3717, 0.92]], "relaxed_in": "r²SCAN", "starting_structure": "a measured one from the Crystallography Open Database"}, "ground_state": {"method": "r²SCAN", "program": "our DFT code", "energy_above_hull_meV_per_atom": 0, "magnetic_order": "none"}, "notes_on_the_results": {"notes": ["VASP then ran HSE06 on five of the defect's structures and on the perfect cell, with the atoms held. Those are the states that were stable in r²SCAN or might become so, and the hybrid hasn't tested any other charge. The valence-band top is the perfect cell's highest level, moved by r²SCAN's step from its k-point to the true top, and the gap of 5.3 eV is HSE06's by our DFT code.", "The study in r²SCAN has these doubts. The closed shell at a charge of +1 came out unstable beside a stable open one, from whose structure it wasn't started. So a lower form or spin of it may have been missed, and its energy and levels aren't settled. The hybrid ran only on its structures, so a level beside a charge of +1 isn't settled here either.", "As the Fermi level rises through the gap, the defect's charge seems to go from +3 to 0, then −1. (+3/0) isn't settled, and came out 2.14 eV above the valence-band top and 3.17 eV below the conduction-band bottom. It takes more than one electron at once (negative U), and there the charge +2 lies 0.32 eV higher and +1 lies 0.07 eV higher. (0/−1) lies 2.25 eV above the valence-band top and 3.06 eV below the conduction-band bottom.", "Counting from the valence-band top, the study from r²SCAN's energies, in the same gap, has (+3/0) at 1.96 eV; (0/−1) at 2.29 eV. Not all of that study's levels are settled.", "At a charge of −1, it has 2 Ti at 1.82 to 1.96 Å and 2 Mg at 2.08 to 2.14 Å, where O had 2 Ti at 1.86 to 2.10 Å and 2 Mg at 2.05 to 2.15 Å. At a charge of 0, with one unpaired electron and 73% of the atoms' spin on one N, it has 2 Ti at 1.95 to 2.05 Å and 2 Mg at 2.10 to 2.22 Å, where O had 2 Ti at 1.86 to 2.10 Å and 2 Mg at 2.05 to 2.15 Å. At a charge of +3, it has 2 O at 1.47 Å and 1 Mg at 2.34 Å, where O had 2 Ti at 1.86 to 2.10 Å and 2 Mg at 2.05 to 2.15 Å, and lies 1.3 Å off the site."]}, "run_times": {"this_property": ["Our DFT code, r²SCAN single point (10 atoms, 98 k-points): 4 s on 4 vCPUs (AMD EPYC).", "Our DFT code, HSE06 single point with band energies (10 atoms, 4×4×4 k-mesh, bands at 4 k-points): 26 s on 16 vCPUs (AMD EPYC).", "Our DFT code, r²SCAN single point with band energies (10 atoms, 6×6×6 k-mesh, bands at 4 k-points): 7 s on 4 vCPUs (AMD EPYC).", "Our DFT code, r²SCAN DFPT Γ-point phonons, permittivity and Born charges with their ground state (10 atoms, 98 k-points, 98-point k-mesh for the density and further k-points of its own for the field's response): 7 s on 16 vCPUs (AMD EPYC).", "pydefect, finite-size charge corrections, 19 runs: 1 to 3 s each on 4 vCPUs (AMD EPYC), summing to 40 s.", "Its runs, timed or not, include those on the perfect crystal, and the semilocal search for the defect's structures."]}}